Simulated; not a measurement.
{"formula": "LaAgAu2", "space_group": "Fm-3m", "property": "Bader charges", "method": {"name": "r²SCAN, with Bader's analysis of the density", "program": "our DFT code", "known_error": "In our tests on over 100 crystals, our DFT code's and VASP's mean charges of an element differed by 0.01 e in the median, and by about 0.3 e at most, in perchlorates, where our DFT code's match a calculation with all the electrons."}, "notes": ["A Bader charge is not an oxidation state: in a salt it's usually smaller, and in an alloy it also counts how the atoms share the space.", "Our own script averages the atoms' charges, and gives any maximum of the density on a bond between two like atoms of a non-metal or metalloid to those atoms.", "Electrons between the atoms, as in an electride, count as an atom's unless the density has a maximum there.", "The values leave out spin–orbit coupling."], "structure": {"cell": {"a": 7.126}, "sites": [["La", "4a", 0, 0, 0], ["Ag", "4b", 0.5, 0.5, 0.5], ["Au", "8c", 0.25, 0.25, 0.25]], "relaxed_in": "r²SCAN", "starting_structure": "a calculated one from the Open Quantum Materials Database"}, "values": {"mean_charges_e": {"La": 1.67, "Ag": -0.07, "Au": -0.8}, "mean_basin_volumes_Å3": {"La": 20.1, "Ag": 20.4, "Au": 25.0}}, "ground_state": {"method": "r²SCAN", "program": "our DFT code", "energy_above_hull_meV_per_atom": 43, "magnetic_order": "none"}, "run_times": {"this_property": ["Our DFT code, r²SCAN single point with Bader charges (4 atoms, 13×13×13 k-mesh): 8 s on 4 vCPUs (AMD EPYC)."]}}